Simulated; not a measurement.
{"formula": "Pb2NiWO6", "space_group": "Fm-3m", "property": "refractive index and optical absorption", "method": {"name": "r²SCAN+U by independent particles, moved to HSE06's gap, without excitons, local fields, phonons or spin–orbit coupling", "program": "dft", "known_error": "We have no test on magnets, and in our tests on 54 other crystals with direct gaps over 1.2 eV, it missed the refractive index measured below the gap by 3% on average."}, "notes": ["In a magnet one shift for all transitions is crude, and those within an ion's own shell, which colour many such crystals, are missing.", "Spin–orbit coupling, which is left out, narrows the band gap by an estimated 0.27 eV, and may move the onsets by as much.", "The onsets share the error of HSE06's gap. In our tests on 44 magnetic insulators of 3d metals, HSE06 missed the measured gap, mostly an edge of absorption, by 0.7 eV on average, and was usually too wide.", "The remaining notes are on the crystal's structure and ground state.", "In our tests on oxides of divalent Mn or Ni, the gap in r²SCAN with a U was mostly too narrow, by up to 1.8 eV.", "With spin–orbit coupling a gap in r²SCAN+U is usually too narrow, so it needn't be nearer the real one than the gap without.", "r²SCAN+U can choose the wrong magnetic order, or give one to a crystal that really has none."], "caution": "Some of these results are doubtful; see the notes after them.", "structure": {"cell": {"a": 7.954}, "sites": [["Pb", "8c", 0.25, 0.25, 0.25], ["Ni", "4a", 0, 0, 0], ["W", "4b", 0.5, 0.5, 0.5], ["O", "24e", 0.2587, 0, 0]], "relaxed_in": "r²SCAN+U (U = 2.4 eV on Ni and 3 eV on W)", "starting_structure": "a calculated one from the Materials Cloud three-dimensional crystals database, as copied in the data set Massive Atomic Diversity"}, "values": {"refractive_index_at_long_wavelengths": 2.52, "electronic_permittivity": 6.35, "refractive_index_at_589_nm": 2.64, "abbe_number": 17, "onset_of_direct_absorption_at_1_per_μm_eV": 3.91, "onset_above_band_gap_eV": 0.14, "onset_of_direct_absorption_at_10_per_μm_eV": 4.19, "direct_absorption_at_589_nm_per_μm": 0, "efficiency_of_an_ideal_solar_cell_0.5_μm_thick_by_direct_absorption_percent": 0.1}, "ground_state": {"method": "r²SCAN+U", "program": "dft", "energy_above_hull_meV_per_atom": 39, "magnetic_order": "antiferromagnetic"}, "notes_on_the_results": {"notes": ["Every transition is moved up by 0.57 eV, which makes the least direct gap 3.90 eV, as in HSE06. The band gap in HSE06 is 3.77 eV, and without phonons nothing is absorbed between the two.", "The transition across r²SCAN+U's least direct gap is allowed: its Kane energy 2|p|²/m is 4.14 eV, as a mean over polarisations. That is summed over the 2 transitions within about 0.03 eV of the lowest.", "Up to 11 eV, the mean ε₂, smoothed, has peaks of 15 at 5.4 eV, 7.4 at 7.0 eV and 4.5 at 10.2 eV.", "The order of its spins splits polarisations that the given structure makes alike, so the spread of the onsets is unsure, and the birefringence may owe something to that order."]}, "run_times": {"this_property": ["HSE06 single point with band energies (20 atoms, 25 k-points, bands at 3 k-points, spin-polarised): 39 s on 16 vCPUs (AMD EPYC).", "r²SCAN+U single point with independent-particle optics, 2 runs (20 atoms, 256 k-points, spin-polarised): 24 s (1 k-point for the optics, 51 empty bands) and 9.7 min (77 empty bands) on 16 vCPUs (AMD EPYC).", "Together these used 2.9 vCPU-hours."]}}